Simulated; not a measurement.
{"material": "Ta(110) on SiO₂(0001) (quartz structure)", "family": "metal films on ceramics with which they would react", "design": {"metal": "Ta(110)", "substrate": "SiO2(0001)"}, "interface": "Ta(110) on SiO₂(0001) (quartz structure)", "metal_structure": "bcc", "model": "A clean film on a clean face, at 0 K. It is strained to a common cell with at least six of its atoms to a layer, and never to a smaller one or a multiple of that, even where the two lattices match, so it usually meets the face at many different sites. The work of adhesion is the work to part them, or twice the metal's surface energy if that is less. The contact angle follows from it by the Young–Dupré equation.", "method": "r²SCAN+rVV10 with PAW, in the DFT code. The learned potential PET-MAD searched for the face's reconstruction and the film's placing, and DFT relaxed the lowest that it found, with the ceramic's lower half held and the film's outer layers rigid. There is no dipole correction. Each material's crystal, the ceramic's surface energy and the metal's were calculated once beforehand, and aren't among this design's timed runs. The crystals are from the DFT code, and a surface energy whose method isn't given above is from the DFT code.", "check_against_measurements": {"summary": "This method failed its check. On 45 pairs that would react, changes in the work of adhesion were 1.3 J/m² from those of liquid drops, mostly read at second hand, where 0.45 was allowed and predicting none gives 0.94. Under half of the large changes had the right sign. The drops' works were divided by 0.78, for temperature. A real drop lies on the products of its reaction, while this film lies on the unreacted crystal. The angle was not scored, and the height and any barrier are unchecked.", "properties": {}}, "known_limit": "The work to part is the strained film's, while the metal's surface energy is the unstrained one. The contact angle, the cap on the work of adhesion and any interface energy therefore mix the two, and may be biased where the strain changes the film's area by over 5%, as it does in this cell. The size of that bias wasn't calculated.", "work_of_adhesion_J_per_m2": 0.28, "work_to_part_J_per_m2": 0.28, "work_to_part_before_sides_relax_J_per_m2": 0.28, "work_to_part_by_PET_MAD_J_per_m2": 0.13, "given_back_as_sides_relax_J_per_m2": {"film": 0.0, "ceramic": 0.0}, "contact_angle_degrees": null, "metal_surface_energy_J_per_m2": 2.86, "ceramic_surface_energy_mean_of_both_faces_J_per_m2": 0.79, "first_layer_above_highest_ceramic_atom_angstrom": 3.42, "first_layer_to_nearest_ceramic_atom": {"Ta–O": {"least_angstrom": 3.41, "mean_angstrom": 3.66, "film_atoms": 10, "film_atoms_near_the_least": 8, "near_means_within_angstrom": 0.35}, "Ta–Si": {"least_angstrom": 4.27, "mean_angstrom": 4.36, "film_atoms": 10, "film_atoms_near_the_least": 10, "near_means_within_angstrom": 0.35}}, "in_the_top_angstrom_of_a_cell_of_the_bare_face": "3 O and 2 Si", "area_angstrom2": 82.3, "film_principal_strains": [0.0456, 0.0245], "angle_as_laid_between_film_shortest_in_plane_bond_and_face_shortest_repeat_degrees": 25.3, "k_mesh": [5, 2, 1], "electron_barrier_with_HSE06_edges_eV": 2.48, "ceramic_HSE06_gap_on_its_mesh_eV": 7.91, "barrier_range_over_the_middle_atoms_eV": 0.15, "barrier_definition": "The bulk's HSE06 conduction edge, lined up on the electrostatic potential at the slab's middle atoms, less the slab's r²SCAN+rVV10 Fermi level. The range is the span of those atoms' line-ups. That span is between single sites of a thin, relaxed slab, and isn't the mean's error. In 173 test designs the innermost atoms alone moved the mean by at most about 0.25 eV.", "structure_relaxed_by_PET_MAD": {"cell_angstrom": [[-2.436, 4.22, 0.0], [-14.618, -8.44, 0.0], [0.0, 0.0, 34.729]], "elements": ["O", "O", "O", "O", "Si", "Si", "Si", "Si", "O", "O", "O", "O", "O", "O", "O", "O", "Si", "Si", "Si", "Si", "O", "O", "O", "O", "O", "O", "O", "O", "Si", "Si", "Si", "Si", "O", "O", "O", "O", "O", "O", "O", "O", "Si", "Si", "Si", "Si", "O", "O", "O", "O", "O", "O", "O", "O", "Si", "Si", "Si", "Si", "O", "O", "O", "O", "O", "O", "O", "O", "Si", "Si", "Si", "Si", "O", "O", "O", "O", "O", "O", "O", "O", "Si", "Si", "Si", "Si", "O", "O", "O", "O", "O", "O", "O", "O", "Si", "Si", "Si", "Si", "O", "O", "O", "O", "O", "O", "O", "O", "Si", "Si", "Si", "Si", "O", "O", "O", "O", "Ta", "Ta", "Ta", "Ta", "Ta", "Ta", "Ta", "Ta", "Ta", "Ta", "Ta", "Ta", "Ta", "Ta", "Ta", "Ta", "Ta", "Ta", "Ta", "Ta", "Ta", "Ta", "Ta", "Ta", "Ta", "Ta", "Ta", "Ta", "Ta", "Ta", "Ta", "Ta", "Ta", "Ta", "Ta", "Ta", "Ta", "Ta", "Ta", "Ta"], "positions_angstrom": [[-10.335, -1.933, 5.584], [-12.771, -6.153, 5.584], [-3.026, 2.287, 5.584], [-5.462, -1.933, 5.584], [-8.488, -4.767, 6.124], [-13.361, -4.767, 6.124], [-1.179, -0.547, 6.124], [-6.052, -0.547, 6.124], [-12.398, -3.543, 5.731], [-14.834, -7.763, 5.731], [-5.089, 0.677, 5.731], [-7.525, -3.543, 5.731], [-9.951, -4.5, 5.5], [-14.824, -4.5, 5.5], [-2.642, -0.28, 5.5], [-7.515, -0.28, 5.5], [-10.864, -3.343, 6.151], [-13.3, -7.563, 6.151], [-3.554, 0.877, 6.151], [-5.991, -3.343, 6.151], [-8.633, -4.883, 7.738], [-13.506, -4.883, 7.738], [-1.324, -0.663, 7.738], [-6.196, -0.663, 7.738], [-10.732, -3.395, 7.778], [-15.604, -3.395, 7.778], [-3.422, 0.825, 7.778], [-8.295, 0.825, 7.778], [-9.812, -4.351, 8.711], [-14.685, -4.351, 8.711], [-2.503, -0.132, 8.711], [-7.375, -0.132, 8.711], [-10.775, -5.514, 9.27], [-15.648, -5.514, 9.27], [-3.466, -1.294, 9.27], [-8.338, -1.294, 9.27], [-9.106, -3.663, 9.984], [-13.979, -3.663, 9.984], [-1.797, 0.557, 9.984], [-6.67, 0.557, 9.984], [-8.447, -2.298, 10.525], [-13.32, -2.298, 10.525], [-1.138, 1.922, 10.525], [-6.011, 1.922, 10.525], [-11.841, -2.517, 11.128], [-14.277, -6.737, 11.128], [-4.532, 1.703, 11.128], [-6.968, -2.517, 11.128], [-9.397, -1.733, 11.708], [-11.833, -5.953, 11.708], [-2.087, 2.487, 11.708], [-4.524, -1.733, 11.708], [-10.876, -1.959, 12.306], [-13.313, -6.179, 12.306], [-3.567, 2.261, 12.306], [-6.004, -1.959, 12.306], [-8.927, -4.784, 12.971], [-13.787, -4.766, 12.944], [-1.64, -0.557, 12.931], [-6.528, -0.574, 12.954], [-10.858, -3.075, 13.498], [-13.291, -7.284, 13.502], [-3.56, 1.162, 13.504], [-5.998, -3.069, 13.502], [-9.918, -4.225, 14.109], [-14.78, -4.223, 14.087], [-2.627, -0.013, 14.077], [-7.508, -0.017, 14.099], [-10.759, -5.474, 14.704], [-15.621, -5.492, 14.63], [-3.5, -1.246, 14.649], [-8.374, -1.232, 14.729], [-9.152, -3.611, 15.409], [-14.012, -3.624, 15.394], [-1.818, 0.57, 15.358], [-6.691, 0.58, 15.368], [-8.632, -2.204, 15.968], [-13.475, -2.217, 15.944], [-1.27, 1.984, 15.87], [-6.175, 2.0, 15.888], [-12.216, -2.545, 16.941], [-14.609, -6.785, 16.832], [-4.884, 1.694, 16.836], [-7.365, -2.53, 16.95], [-9.669, -1.472, 17.0], [-12.077, -5.67, 16.943], [-2.314, 2.75, 16.856], [-4.793, -1.5, 16.903], [-12.115, -2.626, 18.549], [-14.518, -6.891, 18.438], [-4.75, 1.596, 18.438], [-7.214, -2.591, 18.553], [-13.575, -2.399, 19.22], [-1.364, 1.758, 19.094], [-6.185, 1.829, 19.156], [-8.645, -2.338, 19.287], [-11.551, -4.061, 19.015], [-16.34, -4.086, 18.894], [-4.152, 0.17, 18.875], [-9.093, 0.192, 19.011], [-12.099, -5.501, 18.539], [-2.296, 2.915, 18.451], [-4.729, -1.281, 18.492], [-9.649, -1.261, 18.592], [-13.599, -5.72, 19.07], [-3.788, 2.752, 19.019], [-6.208, -1.455, 19.105], [-11.14, -1.485, 19.164], [-8.695, -2.436, 22.376], [-11.339, -1.152, 22.418], [-11.582, -4.104, 22.455], [-14.256, -2.835, 22.414], [-14.492, -5.767, 22.443], [-17.192, -4.506, 22.484], [-17.475, -7.487, 22.462], [-20.175, -6.226, 22.444], [-20.409, -9.179, 22.449], [-8.47, 0.508, 22.453], [-7.235, -1.583, 24.55], [-9.903, -0.314, 24.565], [-10.132, -3.259, 24.56], [-12.814, -1.994, 24.549], [-13.056, -4.944, 24.564], [-15.731, -3.673, 24.562], [-15.987, -6.63, 24.551], [-18.679, -5.371, 24.558], [-18.924, -8.326, 24.562], [-21.606, -7.063, 24.56], [-8.684, -2.414, 26.899], [-11.364, -1.148, 26.899], [-11.608, -4.102, 26.899], [-14.288, -2.836, 26.899], [-14.532, -5.79, 26.899], [-17.212, -4.524, 26.899], [-17.455, -7.478, 26.899], [-20.135, -6.212, 26.899], [-20.379, -9.166, 26.899], [-8.441, 0.54, 26.899], [-7.222, -1.57, 29.229], [-9.902, -0.304, 29.229], [-10.146, -3.258, 29.229], [-12.826, -1.992, 29.229], [-13.07, -4.946, 29.229], [-15.75, -3.68, 29.229], [-15.993, -6.634, 29.229], [-18.673, -5.368, 29.229], [-18.917, -8.322, 29.229], [-21.597, -7.056, 29.229]]}, "structure_relaxed_by_DFT": {"cell_angstrom": [[-2.436, 4.22, 0.0], [-14.618, -8.44, 0.0], [0.0, 0.0, 34.729]], "elements": ["O", "O", "O", "O", "Si", "Si", "Si", "Si", "O", "O", "O", "O", "O", "O", "O", "O", "Si", "Si", "Si", "Si", "O", "O", "O", "O", "O", "O", "O", "O", "Si", "Si", "Si", "Si", "O", "O", "O", "O", "O", "O", "O", "O", "Si", "Si", "Si", "Si", "O", "O", "O", "O", "O", "O", "O", "O", "Si", "Si", "Si", "Si", "O", "O", "O", "O", "O", "O", "O", "O", "Si", "Si", "Si", "Si", "O", "O", "O", "O", "O", "O", "O", "O", "Si", "Si", "Si", "Si", "O", "O", "O", "O", "O", "O", "O", "O", "Si", "Si", "Si", "Si", "O", "O", "O", "O", "O", "O", "O", "O", "Si", "Si", "Si", "Si", "O", "O", "O", "O", "Ta", "Ta", "Ta", "Ta", "Ta", "Ta", "Ta", "Ta", "Ta", "Ta", "Ta", "Ta", "Ta", "Ta", "Ta", "Ta", "Ta", "Ta", "Ta", "Ta", "Ta", "Ta", "Ta", "Ta", "Ta", "Ta", "Ta", "Ta", "Ta", "Ta", "Ta", "Ta", "Ta", "Ta", "Ta", "Ta", "Ta", "Ta", "Ta", "Ta"], "positions_angstrom": [[-10.335, -1.933, 5.584], [-12.771, -6.153, 5.584], [-3.026, 2.287, 5.584], [-5.462, -1.933, 5.584], [-8.488, -4.767, 6.124], [-13.361, -4.767, 6.124], [-1.179, -0.547, 6.124], [-6.052, -0.547, 6.124], [-12.398, -3.543, 5.731], [-14.834, -7.763, 5.731], [-5.089, 0.677, 5.731], [-7.525, -3.543, 5.731], [-9.951, -4.5, 5.5], [-14.824, -4.5, 5.5], [-2.642, -0.28, 5.5], [-7.515, -0.28, 5.5], [-10.864, -3.343, 6.151], [-13.3, -7.563, 6.151], [-3.554, 0.877, 6.151], [-5.991, -3.343, 6.151], [-8.633, -4.883, 7.738], [-13.506, -4.883, 7.738], [-1.324, -0.663, 7.738], [-6.196, -0.663, 7.738], [-10.732, -3.395, 7.778], [-15.604, -3.395, 7.778], [-3.422, 0.825, 7.778], [-8.295, 0.825, 7.778], [-9.812, -4.351, 8.711], [-14.685, -4.351, 8.711], [-2.503, -0.132, 8.711], [-7.375, -0.132, 8.711], [-10.775, -5.514, 9.27], [-15.648, -5.514, 9.27], [-3.466, -1.294, 9.27], [-8.338, -1.294, 9.27], [-9.106, -3.663, 9.984], [-13.979, -3.663, 9.984], [-1.797, 0.557, 9.984], [-6.67, 0.557, 9.984], [-8.447, -2.298, 10.525], [-13.32, -2.298, 10.525], [-1.138, 1.922, 10.525], [-6.011, 1.922, 10.525], [-11.841, -2.517, 11.128], [-14.277, -6.737, 11.128], [-4.532, 1.703, 11.128], [-6.968, -2.517, 11.128], [-9.397, -1.733, 11.708], [-11.833, -5.953, 11.708], [-2.087, 2.487, 11.708], [-4.524, -1.733, 11.708], [-10.876, -1.959, 12.306], [-13.313, -6.179, 12.306], [-3.567, 2.261, 12.306], [-6.004, -1.959, 12.306], [-8.928, -4.774, 12.938], [-13.792, -4.764, 12.924], [-1.631, -0.55, 12.914], [-6.513, -0.56, 12.929], [-10.866, -3.086, 13.473], [-13.302, -7.301, 13.475], [-3.565, 1.143, 13.477], [-6.002, -3.082, 13.476], [-9.926, -4.237, 14.096], [-14.793, -4.236, 14.083], [-2.628, -0.023, 14.076], [-7.506, -0.024, 14.089], [-10.765, -5.505, 14.633], [-15.634, -5.514, 14.586], [-3.486, -1.281, 14.598], [-8.362, -1.271, 14.644], [-9.15, -3.624, 15.372], [-14.019, -3.631, 15.364], [-1.827, 0.572, 15.341], [-6.703, 0.578, 15.35], [-8.616, -2.21, 15.928], [-13.469, -2.219, 15.915], [-1.274, 1.989, 15.867], [-6.167, 1.999, 15.88], [-12.191, -2.546, 16.862], [-14.601, -6.771, 16.793], [-4.868, 1.689, 16.797], [-7.33, -2.528, 16.865], [-9.654, -1.447, 16.911], [-12.068, -5.653, 16.88], [-2.316, 2.772, 16.824], [-4.776, -1.463, 16.854], [-12.088, -2.617, 18.488], [-14.504, -6.861, 18.417], [-4.744, 1.605, 18.419], [-7.199, -2.593, 18.488], [-13.557, -2.41, 19.121], [-1.357, 1.777, 19.046], [-6.199, 1.816, 19.084], [-8.653, -2.374, 19.157], [-11.497, -4.046, 18.922], [-16.325, -4.06, 18.841], [-4.134, 0.18, 18.83], [-9.049, 0.194, 18.911], [-12.072, -5.486, 18.494], [-2.294, 2.94, 18.436], [-4.727, -1.266, 18.464], [-9.63, -1.253, 18.523], [-13.58, -5.676, 18.997], [-3.795, 2.78, 18.968], [-6.222, -1.43, 19.022], [-11.132, -1.447, 19.053], [-8.677, -2.432, 22.562], [-11.347, -1.167, 22.564], [-11.591, -4.114, 22.586], [-14.27, -2.847, 22.564], [-14.513, -5.794, 22.577], [-17.2, -4.53, 22.594], [-17.457, -7.487, 22.575], [-20.139, -6.228, 22.578], [-20.383, -9.186, 22.579], [-8.441, 0.518, 22.577], [-7.22, -1.587, 24.71], [-9.897, -0.321, 24.71], [-10.133, -3.271, 24.711], [-12.815, -2.005, 24.706], [-13.06, -4.958, 24.713], [-15.736, -3.688, 24.712], [-15.986, -6.644, 24.708], [-18.671, -5.381, 24.712], [-18.913, -8.334, 24.71], [-21.593, -7.07, 24.711], [-8.677, -2.426, 26.956], [-11.357, -1.16, 26.956], [-11.601, -4.114, 26.956], [-14.281, -2.848, 26.956], [-14.524, -5.802, 26.956], [-17.204, -4.536, 26.956], [-17.448, -7.49, 26.956], [-20.128, -6.224, 26.956], [-20.372, -9.178, 26.956], [-8.434, 0.528, 26.956], [-7.215, -1.582, 29.286], [-9.895, -0.316, 29.286], [-10.139, -3.27, 29.286], [-12.819, -2.004, 29.286], [-13.063, -4.958, 29.286], [-15.743, -3.692, 29.286], [-15.986, -6.646, 29.286], [-18.666, -5.38, 29.286], [-18.91, -8.334, 29.286], [-21.59, -7.068, 29.286]]}, "notes_on_the_results": {"warnings": ["By PET-MAD's energies of known phases, these two would react, by 0.25 eV an atom. This is their contact before any new phase has grown."], "why_null": "Values of contact_angle_degrees that aren't known to be sound are left out."}, "run_times": ["search of a film's placings with PET-MAD (148 atoms): 147 s on 16 vCPUs (AMD EPYC).", "r²SCAN+rVV10 relaxation of a slab, 5 runs (40 to 148 atoms): 78 to 433 s each on 16 vCPUs (Intel Xeon).", "r²SCAN+rVV10 relaxation of a joined cell (148 atoms): 1,033 s on 16 vCPUs (Intel Xeon).", "r²SCAN+rVV10 relaxation of a bare slab, 2 runs (108 atoms): 119 to 167 s each on 16 vCPUs (AMD EPYC, Intel Xeon).", "r²SCAN+rVV10 relaxation of a bare film in the DFT code, 2 runs (40 atoms): 170 to 224 s each on 16 vCPUs (AMD EPYC).", "r²SCAN+rVV10 single point of a crystal (9 atoms): 11 s on 16 vCPUs (Intel Xeon).", "HSE06 single point of a crystal (9 atoms): 10 s on 16 vCPUs (AMD EPYC).", "r²SCAN+rVV10 single point of a joined cell (148 atoms): 122 s on 16 vCPUs (AMD EPYC)."]}